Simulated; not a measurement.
{"formula": "Sc5Bi3", "space_group": "P6_3/mcm", "property": "plasma frequency and Fermi velocity", "method": {"name": "r²SCAN", "program": "The DFT code and BoltzTraP2 26.3.1", "known_error": "In our tests on 28 metals, its plasma frequencies missed the measured ones by 13% in the median and were mostly too high, most of all in the magnets Fe and FeSn, at 1.7 and 2.6 times the measured."}, "notes": ["BoltzTraP2 interpolated the bands from 2002 irreducible k-points. The sums over the Fermi surface are at 300 K, without spin–orbit coupling. The plasma frequency is Drude's, unscreened. All electrons are taken to have one mean free path λ, which isn't calculated. Correlations that make electrons heavier are left out.", "These are the figures of the magnetic order that is given, and can change much with that order.", "The remaining notes are on the crystal's structure and ground state.", "r²SCAN can give a metal moments that are too large, or that the real one lacks, and can choose the wrong order."], "caution": "The crystal's structure or ground state is in some doubt; see the notes after the results.", "structure": {"cell": {"a": 8.642, "c": 6.017}, "sites": [["Sc", "4d", "1/3", "2/3", 0], ["Sc", "6g", 0.2432, 0, 0.25], ["Bi", "6g", 0.6138, 0, 0.25]], "relaxed_in": "r²SCAN", "starting_structure": "a calculated one from the Alexandria database"}, "values": {"plasma_frequency_eV": 2.14, "rms_fermi_velocity_1e5_m_per_s": 2.64, "resistivity_times_mean_free_path_1e-16_ohm_m2": 31.1, "lowest_plasma_frequency_eV": 1.82, "highest_plasma_frequency_eV": 2.67, "resistivity_times_mean_free_path_along_best_axis_1e-16_ohm_m2": 21.2, "resistivity_times_mean_free_path_along_worst_axis_1e-16_ohm_m2": 40.7, "spin_polarisation_of_current_percent": 35}, "ground_state": {"method": "r²SCAN", "program": "dft", "energy_above_hull_meV_per_atom": 23, "magnetic_order": "ferromagnetic", "kind_of_order_is_decided_in_this_method": false}, "notes_on_the_results": {"notes": ["The plasma frequency is 1.82 eV in the ab plane and 2.67 along c, with a root mean square of 2.14.", "The resistivity times λ is 40.7 × 10⁻¹⁶ Ω m² in the ab plane and 21.2 along c, with a harmonic mean of 31.1.", "The mean plasma frequency is 1.76 eV for the majority spin and 1.22 eV for the minority spin, which add in squares. In these sums the two spins have 0.30 and 0.31 states per eV and atom, with root-mean-square velocities of 3.09 and 2.11 × 10⁵ m/s. With one relaxation time, the current's spin polarisation is 35%, in favour of the majority spin.", "The remaining notes are on the crystal's structure and ground state.", "The crystal lies 23 meV per atom above another structure of this formula, one from the Materials Project in space group Pnma.", "The magnetic order is undecided, since the lowest states are too close to rank with confidence."]}, "run_times": {"this_property": ["r²SCAN single point with band energies, 14 runs (16 atoms, 288 k-points, spin-polarised): from 39 s (bands at 35 k-points) to 3.1 min (bands at 667 k-points) on 16 vCPUs (Intel Xeon), summing to 29 min.", "BoltzTraP2, band interpolation and Boltzmann transport, 6 runs (16 atoms, 18 bands): from 3 s (35 irreducible k-points) to 43 s (2,002 irreducible k-points) on 4 vCPUs (Intel Xeon), summing to 73 s.", "Together these used 7.9 vCPU-hours."]}}